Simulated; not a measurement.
{"formula": "SrMgAlSn2", "space_group": "I-4m2", "property": "relaxed structure and formation energy", "method": {"name": "r²SCAN", "program": "dft", "known_error": "On alloys and other crystals with few anions or none in our tests, it missed measured formation enthalpies by 0.05 eV per atom and volumes by 1.5% on average. Its competing phases and elements may have used any of our builds. Put on one zero, their energies agreed within 0.13 meV per atom in nine of ten, but about one magnetic run in fifty ended in another state."}, "notes": ["A learned potential took the relaxation's first steps, and DFT finished it. No distortion of lower symmetry was looked for, except any that an order of spins or orbitals brings, so the crystal may be unstable against one.", "The values with spin–orbit coupling rest on a further run, with no atom moved. All the others leave it out.", "The hull is built from a list of measured and predicted phases of these elements, in the same method. Most of those were relaxed by a learned potential and then loosely by DFT, which in a few left the potential's cell as it was.", "The states at the Fermi level are averaged over about 0.1 eV.", "The formation energy is relative to fcc Sr (ferromagnetic in r²SCAN, unlike the real metal; the moments lower that metal by about 8 meV per Sr atom), hcp Mg, fcc Al and grey Sn.", "Our list of phases has no other structure of this formula, so none was compared.", "r²SCAN puts grey tin, the reference for Sn, about 0.1 eV per atom too far below white tin, the metal (against the real difference in Mehl et al., arXiv:2010.07168). So a metal's formation energy can be about 0.1 eV too high for each Sn atom, as our fit to measured intermetallics also finds, with a wide scatter. That changes its energy above the hull only where elemental Sn is a competing phase."], "values": {"formation_energy_eV_per_atom": -0.372, "energy_above_hull_meV_per_atom": 62, "cohesive_energy_eV_per_atom": 3.1, "band_gap_eV": 0.0, "states_at_fermi_level_per_eV_per_atom": 0.32, "unenhanced_sommerfeld_coefficient_mJ_per_K2_per_mol_of_atoms": 0.75, "density_g_per_cm3": 4.61, "volume_Å3_per_atom": 27.1, "magnetic_order": "none", "formation_energy_with_spin_orbit_eV_per_atom": -0.374, "band_gap_with_spin_orbit_eV": 0.0, "states_at_fermi_level_with_spin_orbit_per_eV_per_atom": 0.3, "dimensions_of_bonding": 3, "is_polar": false, "nearest_neighbours_Å": {"Al–Sn": 2.86, "Mg–Sn": 2.86, "Sr–Sn": 3.56}, "neighbours": {"Sr": "8 Sn at 3.56 Å, 4 Mg at 4.00 Å and 4 Al at 4.00 Å", "Mg": "4 Sn at 2.86 Å, 4 Al at 3.21 Å and 4 Sr at 4.00 Å", "Al": "4 Sn at 2.86 Å, 4 Mg at 3.21 Å and 4 Sr at 4.00 Å", "Sn": "2 Mg at 2.86 Å, 2 Al at 2.86 Å, 1 Sn at 3.10 Å and 4 Sr at 3.56 Å"}, "lowest_mixture_of_other_formulas": [{"formula": "SrMg2Sn2", "space_group": "I4/mmm", "share_of_atoms": 0.5, "formation_energy_eV_per_atom": -0.506, "structure_is_from": "OQMD"}, {"formula": "SrSn2", "space_group": "P6_3mc", "share_of_atoms": 0.3, "formation_energy_eV_per_atom": -0.604, "structure_is_by_analogy": true}, {"formula": "Al", "share_of_atoms": 0.2}], "energy_above_that_mixture_meV_per_atom": 62}, "structure": {"cell": {"a": 4.535, "c": 13.18}, "sites": [["Sr", "2a", 0, 0, 0], ["Mg", "2c", 0, 0.5, 0.25], ["Al", "2d", 0, 0.5, 0.75], ["Sn", "4e", 0, 0, 0.3824]], "relaxed_in": "r²SCAN", "before_relaxation": {"source": "a calculated one from the Alexandria database", "space_group": "I-4m2", "cell": {"a": 4.535, "c": 13.381}, "sites": [["Sr", "2a", 0, 0, 0], ["Mg", "2c", 0, 0.5, 0.25], ["Al", "2d", 0, 0.5, 0.75], ["Sn", "4e", 0, 0, 0.3841]]}}, "notes_on_the_results": {"notes": ["No moments survive from a start with parallel spins."]}, "run_times": {"relaxation_and_ground_state": ["The learned potential PET-MAD, first guess at the structure, which DFT may not use (5 atoms): 11 s on 4 vCPUs (AMD EPYC).", "r²SCAN single point, 4 runs (5 atoms): from 10 s (243 k-points, light settings) to 21 s (800 k-points) on 4 vCPUs (Intel Xeon), summing to 63 s.", "r²SCAN relaxation (5 atoms, 256 k-points, 5 steps): 21 s on 4 vCPUs (Intel Xeon).", "r²SCAN single point with band energies (5 atoms, 400 k-points, bands at 153 k-points): 24 s on 4 vCPUs (Intel Xeon).", "r²SCAN single point with density of states (5 atoms, 147 k-points, 1,176-point k-mesh for the density of states): 22 s on 4 vCPUs (Intel Xeon).", "r²SCAN+SOC single point with density of states (5 atoms, 147 k-points, 1,176-point k-mesh for the density of states): 16 s on 16 vCPUs (AMD EPYC).", "Together these used 14 vCPU-minutes."]}}